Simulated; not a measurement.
{"series": "Capture at the (-1/-2) level of Ag on a group-IV site, in several hosts", "what_changes": "the host", "about": "These values are gathered from the members' own records, and the series may have further members that aren't given here. A pair of members is compared in the methods that have both. The methods disagree on it if two put it in opposite orders, each by more than any stated margin, and it's otherwise too close to tell if one is within that margin. Signs are counted likewise. A percentage is null where the mean size is within the margin. Agreement between methods doesn't show that they're right.", "quantities": [{"quantity": "the level above the valence band, in eV", "methods_and_checks": ["DFT, in supercells of 120 to 224 sites, with the screened hybrid HSE06, r²SCAN with 1/ε∞ of exact exchange (DD-r²SCAN), the middle-range hybrid HISS and plain r²SCAN. Each has its own band edges and its own curves, along the line between the two charges' minima. A small v is a vacancy. HSE06's levels passed their lab check, missing 55 measured ones, mostly in Si, Ge and GaN, by 0.13 eV on average (10% of the gap), while HISS's and r²SCAN's failed it. HSE06's differences within a host missed by 0.14 eV, nearly their own mean size, its only three in oxides were about 0.4 eV too shallow, and no gate oxide or silicon nitride was checked."], "members": [{"member": "Ag_Ge in germanium", "note": "Its own record has further notes.", "HSE06": 0.53, "DD-r²SCAN": 0.52, "HISS": 0.68, "r²SCAN": 0.44}, {"member": "Ag_Si in SiGe, ordered as zinc blende (the real alloy is random)", "note": "Its own record has further notes.", "HSE06": 0.88, "HISS": 1.07, "r²SCAN": 0.72}, {"member": "Ag_Si in 3C-SiC", "note": "Its own record has further notes. It's outside the gap in r²SCAN.", "HSE06": 2.06, "DD-r²SCAN": 2.24, "HISS": 2.36, "r²SCAN": 1.74}, {"member": "Ag_Si in 4H-SiC", "note": "It lies on the hexagonal site of Si. Its own record has further notes.", "HSE06": 2.01, "DD-r²SCAN": 2.19, "HISS": 2.29, "r²SCAN": 1.7}, {"member": "Ag_C in diamond", "note": "Its own record has further notes.", "HSE06": 4.39, "DD-r²SCAN": 4.58, "HISS": 4.82, "r²SCAN": 3.92}]}, {"quantity": "the mean of the two charges' relaxation energies, in eV", "methods_and_checks": ["DFT, in supercells of 120 to 224 sites, with the screened hybrid HSE06, r²SCAN with 1/ε∞ of exact exchange (DD-r²SCAN), the middle-range hybrid HISS and plain r²SCAN. Each has its own band edges and its own curves, along the line between the two charges' minima. A small v is a vacancy. These missed their lab check: 20 in HSE06, mostly in GaN, were too large by 0.17 eV on average (53% of their mean), as an offset and not a factor, though changes within a host were good to 28%."], "members": [{"member": "Ag_Ge in germanium", "note": "Its own record has further notes."}, {"member": "Ag_Si in SiGe, ordered as zinc blende (the real alloy is random)", "note": "Its own record has further notes.", "HISS": 0.13}, {"member": "Ag_Si in 3C-SiC", "note": "Its own record has further notes. r²SCAN's rests on an extended curve.", "HSE06": 0.26, "DD-r²SCAN": 0.27, "HISS": 0.3}, {"member": "Ag_Si in 4H-SiC", "note": "It lies on the hexagonal site of Si. Its own record has further notes.", "HSE06": 0.27, "DD-r²SCAN": 0.28, "HISS": 0.31, "r²SCAN": 0.24}, {"member": "Ag_C in diamond", "note": "Its own record has further notes.", "HSE06": 0.12, "DD-r²SCAN": 0.12, "HISS": 0.13}]}, {"quantity": "the classical barrier to capturing an electron, in eV, where the level is in the gap and the curves give one under 2.5", "methods_and_checks": ["DFT, in supercells of 120 to 224 sites, with the screened hybrid HSE06, r²SCAN with 1/ε∞ of exact exchange (DD-r²SCAN), the middle-range hybrid HISS and plain r²SCAN. Each has its own band edges and its own curves, along the line between the two charges' minima. A small v is a vacancy. These missed their lab check: half of 16 in HSE06 were 0.12 to 2.3 eV where the measured activation energy is under 0.09, so a high one doesn't show that the real capture is slow."], "members": [{"member": "Ag_Ge in germanium", "note": "Its own record has further notes. HSE06's, DD-r²SCAN's and HISS's rest on an extended curve.", "DD-r²SCAN": 0.02, "r²SCAN": 0.01}, {"member": "Ag_Si in SiGe, ordered as zinc blende (the real alloy is random)", "note": "Its own record has further notes. HSE06's, DD-r²SCAN's and HISS's rest on an extended curve.", "HSE06": 0.03, "DD-r²SCAN": 0.09, "r²SCAN": 0.0}, {"member": "Ag_Si in 3C-SiC", "note": "Its own record has further notes. DD-r²SCAN's and HISS's rest on an extended curve.", "HSE06": 0.01, "DD-r²SCAN": 0.01, "HISS": 0.01}, {"member": "Ag_Si in 4H-SiC", "note": "It lies on the hexagonal site of Si. Its own record has further notes. HSE06's, DD-r²SCAN's, HISS's and r²SCAN's rest on an extended curve."}, {"member": "Ag_C in diamond", "note": "Its own record has further notes. HSE06's, DD-r²SCAN's and HISS's rest on an extended curve."}]}]}